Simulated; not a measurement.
{"formula": "ZrS2", "space_group": "P-3m1", "property": "point defect", "of": {"defect": "S vacancy"}, "method": {"name": "HSE06 supercell at one k-point, with the atoms held where r²SCAN+rVV10 left them after a search in PBEsol, and corrected for its size", "program": "VASP 6.6.1, with our DFT code for the band gap and the permittivities, and pydefect 0.10.1 for the correction", "known_error": "Seven anion vacancies' levels were 0.5 eV from measured ones on average."}, "notes": ["Charges from +2 to 0 were calculated, in a supercell of 54 atoms whose images lie 11.0 Å apart. There, at one mean-value k-point, away from Γ, VASP relaxed five defect structures with PBEsol, and then, with r²SCAN+rVV10, the best at each charge that the defect held. A relaxation stops, often at its first step in the second functional, once it is predicted to gain under 4 meV more in the first or 8 meV in the second, and that gain is counted. One that runs out of steps may have up to 50 meV left. The size correction (after Kumagai and Oba) uses a static permittivity of 6 to 43 by axis.", "The remaining notes are on the crystal's structure and ground state.", "A crystal with this formula and space group has been made, but this one began from another, predicted structure, and needn't have the same arrangement of atoms.", "The gap in r²SCAN+rVV10 is typically 20 to 30% too narrow, by our tests."], "caution": "Some of these results are doubtful; see the notes after them.", "structure": {"cell": {"a": 3.674, "c": 5.862}, "sites": [["Zr", "1a", 0, 0, 0], ["S", "2d", "1/3", "2/3", 0.2461]], "relaxed_in": "r²SCAN+rVV10", "starting_structure": "a guess, made by putting other elements into another crystal's structure, and relaxing or resizing it with learned potentials"}, "values": {"host_band_gap_eV": 1.68, "stable_charges": [2, 1, 0], "further_charges_may_be_stable": true, "transition_levels": [{"charges": "+2/+1", "above_valence_band_eV": null, "below_conduction_band_eV": null}, {"charges": "+1/0", "above_valence_band_eV": null, "below_conduction_band_eV": null}]}, "ground_state": {"method": "r²SCAN+rVV10", "program": "our DFT code", "energy_above_hull_meV_per_atom": 0, "magnetic_order": "none"}, "notes_on_the_results": {"notes": ["VASP then ran HSE06 on two of the defect's structures and on the perfect cell, with the atoms held. Those are the states that were stable in r²SCAN or might become so, and the hybrid hasn't tested any other charge. The valence-band top is the perfect cell's highest level, moved by r²SCAN's step from its k-point to the true top, and the gap of 1.7 eV is HSE06's by our DFT code.", "A carrier is widely spread in the hybrid. In so small a cell its exchange with itself and the size correction then make its level too deep, so that isn't settled.", "As the Fermi level rises through the gap, the defect's charge goes from +2 to +1, then 0. (+2/+1) isn't settled, and came out 1.25 eV above the valence-band top and 0.43 eV below the conduction-band bottom. (+1/0) isn't settled: at a charge of 0, a further electron may well be held like the one before it, but this method can't show by how much. It isn't known whether the defect can turn negative.", "Counting from the valence-band top, the study from r²SCAN+rVV10's energies, in the same gap, has (+2/+1) not settled; (+1/0) not settled. Not all of that study's levels are settled.", "At a charge of +2, its 3 nearest Zr (at first 2.57 Å away) move about 0.3 Å outwards. At a charge of +1, with one unpaired electron and 75% of the atoms' spin on six Zr, its 3 nearest Zr (at first 2.57 Å away) move about 0.35 Å outwards.", "At a charge of +1 a carrier has a wide orbital, which in so small a cell gains up to 0.11 eV too much by exchange with itself, so it may be bound that much less. At a charge of +1 the structure wasn't relaxed in the hybrid, and may spread the electron too far in so polar a crystal, so its level may be deeper.", "The remaining notes are on the crystal's structure and ground state.", "The crystal's relaxation began in space group P-3m1 with 9 atoms in the primitive cell, and ended within 0.03 Å of a smaller cell in that group."]}, "run_times": {"this_property": ["Our DFT code, r²SCAN single point, 2 runs (3 atoms): 3 s (144 k-points) and 4 s (700 k-points) on 4 vCPUs (AMD EPYC).", "Our DFT code, r²SCAN single point with band energies, 2 runs (3 atoms, 144 k-points): 4 s (bands at 41 k-points) and 6 s (bands at 127 k-points) on 4 vCPUs (AMD EPYC).", "Our DFT code, HSE06 single point with band energies (3 atoms, 288 k-points, bands at 3 k-points): 15 s on 16 vCPUs (Intel Xeon).", "Our DFT code, r²SCAN single point with band energies (3 atoms, 288 k-points, bands at 4 k-points): 4 s on 4 vCPUs (Intel Xeon).", "Our DFT code, r²SCAN DFPT Γ-point phonons, permittivity and Born charges with their ground state (3 atoms, 288 k-points, further k-points of its own for the field's response): 17 s on 4 vCPUs (Intel Xeon).", "pydefect, finite-size charge corrections, 10 runs: 2 to 4 s each on 4 vCPUs, summing to 24 s.", "Its runs, timed or not, include those on the perfect crystal, and the semilocal search for the defect's structures."]}}